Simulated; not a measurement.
{"step": "Ti(HF)NF3* → TiNF3* + HF*", "face": "TiN(100)", "about": "Part of a network of reactions for the thermal atomic layer deposition of TiN on itself. The slab was cut from the crystal at rev-vdW-DF2's lattice (a = 4.230 Å), and is 6.4 Å thick, with its lowest 50% of atoms held and N and Ti outermost. In rev-vdW-DF2 it had the lowest surface energy of 6 endings with the film's own formula, of 6 low-index faces that aren't polar, each in its smallest cell. In rev-vdW-DF2's tests of this slab with Cl, CO and an adatom, a finer k-mesh than the energies' moved an energy of adsorption by up to 0.03 eV (1.4%), a wider cell (where the site was the same) by 0.010 eV (0.5%), and more held layers by 0.12 eV (6.2%), where the percentages are of those energies' mean size. Its low work function can bring the program's warning of density in the vacuum, but 7.5 Å more vacuum moved the energies of NH₃, NH₂ and Br by under 0.001 eV (0.1% of their binding). Vibrations are taken on a rigid slab, so by the reduced mass the stretch of a bond to one of its N, other than H's, can be a quarter or more too low.", "method": "Plane-wave PAW DFT in our DFT code. rev-vdW-DF2 made the structures and vibrations, from starts that learned potentials proposed, and r²SCAN+rVV10, optB88-vdW and RPBE are single points on those structures. optB88-vdW is close kin to rev-vdW-DF2, so their agreement shows little, and RPBE has no dispersion, so it binds large fragments too weakly. A star marks what is adsorbed. Each fragment is alone in its cell on a clean face, where a film that grows is crowded and rough. Energies are electronic, with no zero-point energy unless they say so. The slab is Ti48N48, with its lowest 48 atoms held, in a cell of 1.07 nm² by 25 Å, with a dipole correction. Its k-mesh is 2×2 shifted for structures and 3×3 for energies, which are extrapolated from a Gaussian smearing of 0.2 eV. Each energy had a search for lower electronic states. rev-vdW-DF2's also tested for a magnet, and the other methods have spin only where it found one. Wavenumbers are with the slab held still, so by the reduced mass the stretch of a bond to one of its atoms is too low, by up to about half where that atom is much the lighter. Reactants and products are each at their lowest found, and apart, from runs that aren't among those timed here. Atoms count as bonded within 1.22 times the sum of their covalent radii plus 0.1 Å, and hollows of different stacking aren't told apart.", "search": "The learned potential PET-MAD began 18 scans and 40 guesses with the bonds half made, and refined the lowest, which it also tried at 24 other places. Another learned potential climbed from 32 copies of the lowest tops. DFT tried 4 of the lowest paths, and a lower one may exist. Moves between sites and conformers are taken to be faster than the step. One calculator jumped between all these structures, which is the likely cause of any warning on its trajectory's energy.", "known_errors": ["Against 15 barriers of small molecules on Ru, Rh, Ir and NiAl, derived from measurements (three are those of functionals that match molecular beams, one of them RPBE), the mean absolute error was 0.41 eV (46% of the mean size) in rev-vdW-DF2, 0.50 (55%) in r²SCAN+rVV10, 0.35 (39%) in optB88-vdW and 0.16 (18%) in RPBE. On average rev-vdW-DF2 put the 7 from the gas 0.56 eV (77%) too low, the 5 splittings on the surface 0.29 eV (31%) too low and the 3 recombinations 0.28 eV (22%) too high. In rev-vdW-DF2, 29 differences between them of over 0.2 eV (0.87 on average) were 58% off, and 86% had the right sign. So rev-vdW-DF2 missed our pass mark (0.2 eV and 25%, with differences under 50% off and 85% right in sign). RPBE met it. Trends between faces are barely tested. No measured case had a halogen, a precursor or a large ligand, or was on Mo or a silicide.", "In all 26 whole reactions that were checked against tabulated enthalpies (of metal halides, carbonyls and RuO₄), all four methods put the way from the gaseous precursor to the film too far uphill, by a mean 1.6 to 1.9 eV a molecule (47% to 57% of the mean size). Their spread doesn't show this error, and how it's shared among the steps is unknown.", "A random 162 steps were searched again on PET-MAD alone, about three times as hard and from another seed. In rev-vdW-DF2 its top was over 0.1 eV lower (about 14% of a typical barrier) in 24, and that much higher in 11. Only 10 of the lower ones were converged saddles that lead to the products, and those were at most 0.5 eV lower.", "As a test of the program alone, VASP made r²SCAN+rVV10 single points on the same structures for 1099 steps of smaller fragments without spin. Its barriers differed from our DFT code's by a mean 0.004 eV (0.6% of their mean size), and by at most 0.03."], "outcome": "The top is a saddle that was converged on DFT's forces, with a negative curvature along its mode. DFT relaxations from its two sides gave the structures before and after it. Those could stop at 0.05 eV/Å, so either may be a shelf and no true minimum.", "top_above_the_reactants_eV": {"rev-vdW-DF2": 0.37, "r²SCAN+rVV10": 0.45, "optB88-vdW": 0.37, "RPBE": 0.22, "range": "0.23 eV, 65% of their mean size (0.08 eV without RPBE)"}, "rates": {"about": "By transition-state theory, at kT/h over the highest in free energy of the top and the two sides, with no tunnelling, diffusion or count of equivalent paths. Where two fragments meet, a constant is per site, and is to be multiplied by both coverages. The adsorbate's atoms vibrate harmonically on a rigid slab, with imaginary modes and those under 50 cm⁻¹ raised to that, which understates the entropy of what is loosely bound.", "°C": [200, 300, 400], "forward": {"rev-vdW-DF2_zero_point_change_to_the_top_eV": 0.01, "rev-vdW-DF2_prefactor_over_the_top_at_300_°C_per_s": "7.9e+12", "log10_rate_constant_per_s": {"rev-vdW-DF2": [8.8, 9.6, 10.1], "r²SCAN+rVV10": [8.0, 8.9, 9.5], "optB88-vdW": [8.8, 9.6, 10.1], "RPBE": [10.5, 11.0, 11.3], "range": [2.5, 2.1, 1.8], "range_without_RPBE": [0.8, 0.7, 0.6]}}}, "in_rev-vdW-DF2": {"apart": {"Ti(HF)NF3*": "Ti to 1 N and 4 Ti; F to 1 Ti (×3); N to 1 Ti", "TiNF3*": "Ti to 1 N and 4 Ti; F to 1 Ti (×3); N to 1 Ti"}, "along_the_path": {"before": {"eV_against_the_top_on_the_structures_mesh": -0.38, "parting_Ti1–F2_Å": 2.15, "bonded": "Ti to 1 N and 4 Ti; F to 1 Ti (×3); N to 1 Ti"}, "top": {"eV_against_the_top_on_the_structures_mesh": 0.0, "parting_Ti1–F2_Å": 3.48, "bonded": "Ti to 1 N and 4 Ti; F to 1 Ti (×3); N to 1 Ti"}, "after": {"eV_against_the_top_on_the_structures_mesh": -0.58, "parting_Ti1–F2_Å": 4.41, "bonded": "Ti to 1 N and 4 Ti; F to 1 Ti (×4); N to 1 Ti"}}, "at_the_top": {"bonds_to_the_slab_Å": {"Ti1–N(s)": [1.97], "Ti1–Ti(s)": [2.75, 3.0, 3.0, 3.12], "F4–Ti(s)": [2.04], "F5–Ti(s)": [2.07], "F6–Ti(s)": [2.08], "N7–Ti(s)": [1.83]}, "own_bonds_Å": {"F2–H3": 0.95, "Ti1–F4": 2.18, "Ti1–F5": 1.97, "Ti1–F6": 1.98, "Ti1–N7": 1.76}, "bader_charge_e": -1.42, "bader_charges_e": {"Ti1": 1.99, "F2": -0.74, "H3": 0.71, "F4": -0.77, "F5": -0.73, "F6": -0.73, "N7": -1.14}, "work_function_eV": {"clean": 3.17, "with_it": 4.92}, "d_band_centre_of_the_bonded_atoms_when_clean_eV": 0.79, "largest_move_of_a_slab_atom_Å": 0.37, "wavenumbers_cm-1": "44i 29 125 156 162 167 218 242 264 282 312 314 319 376 427 479 620 639 750 799 3505", "structure_Å": "Ti1 0.00 0.00 2.00; F2 2.16 1.44 4.31; H3 2.33 1.13 3.43; F4 2.14 0.41 1.99; F5 -0.14 1.97 2.02; F6 0.63 -1.88 2.02; N7 -1.72 -0.35 2.00; Ti(s) -2.04 -0.41 0.20; Ti(s) 0.57 -2.14 -0.03; Ti(s) -0.29 2.19 -0.04; Ti(s) 2.32 0.47 -0.04; N(s) 0.12 0.02 0.04"}}, "notes": ["HF* has no energy, as it relaxed to F* + H*."], "doubts": ["Some of these results are doubtful; see the notes after them."], "notes_on_the_results": {"doubts": ["No minimum was found for HF on this face, so the barrier leaves out the products. With HF as a gas they lie 0.72 eV above the reactants in rev-vdW-DF2, and 0.35 eV above this top, so freeing it takes at least that much more."]}, "run_times": ["a search for a fragment's poses with the learned potential PET-MAD (103 atoms): 823 s on 16 vCPUs (Intel Xeon).", "a search for a step's saddles with the learned potential PET-MAD (103 atoms): 728 s on 16 vCPUs (AMD EPYC).", "rev-vdW-DF2 search for a saddle and its ends in our DFT code, with the learned potential PET-MAD choosing the steps, 2 runs (103 atoms): 838 to 1,621 s each on 16 vCPUs (Intel Xeon).", "rev-vdW-DF2 relaxation of a slab in our DFT code (96 atoms): 72 s on 16 vCPUs (Intel Xeon).", "rev-vdW-DF2 single point on a slab in our DFT code, with a search for lower electronic states, 3 runs (96 to 103 atoms): 53 to 427 s each on 16 vCPUs (AMD EPYC, Intel Xeon).", "r²SCAN+rVV10 single point on a slab in our DFT code, with a search for lower electronic states, 2 runs (96 to 103 atoms): 141 to 190 s each on 16 vCPUs (AMD EPYC).", "optB88-vdW single point on a slab in our DFT code, with a search for lower electronic states, 2 runs (96 to 103 atoms): 53 to 206 s each on 16 vCPUs (AMD EPYC, Intel Xeon).", "RPBE single point on a slab in our DFT code, with a search for lower electronic states, 2 runs (96 to 103 atoms): 56 to 125 s each on 16 vCPUs (AMD EPYC, Intel Xeon).", "searches for saddles and their ends with a learned potential, and not DFT (103 atoms): 26 s on one shared H100.", "rev-vdW-DF2 force constants of an adsorbate by finite differences in our DFT code, 2 runs (103 atoms): 887 to 1,184 s each on 16 vCPUs (Intel Xeon)."]}